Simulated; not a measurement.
{"property": "XPS core-level shifts at a defect", "host": "rock-salt MgO", "formula": "MgO", "space_group": "Fm-3m", "defect": "Na on a site of Mg", "symbol": "Na_Mg(-1)", "charge": -1, "series": ["Core-level shifts of the host's atoms around a guest on a site of Mg in rock-salt MgO"], "method": "Every value is calculated by DFT, and not measured, in the plane-wave PAW program VASP 6.6.1. The cell has 160 sites, on a lattice from r²SCAN in our DFT code, with one mean-value k-point, a cutoff of 410 eV, a finer grid for the density than usual and the PAW files Mg_GW, Na_pv and O. The start is the lowest state of this charge in an earlier search of many sites, shapes and spins, in r²SCAN and HSE06. Its relaxation is in the meta-GGA r²SCAN, as a closed shell. That state's bonds, charges and core levels are used to choose at most three atoms, within 5.5 Å of the defect. On that structure, r²SCAN, the screened hybrid HSE06 and the GGA PBEsol give each one's binding energy as the difference of two total energies (ΔSCF), without and with a whole core hole. Its electron leaves the cell, the valence electrons relax, and the atoms and the other core electrons are held. The hole has no spin, and there is no spin–orbit coupling. Such an energy holds a constant of the PAW file, so only its shift is given, from a reference in the same supercell. Our own code aligns each cell with the perfect one by its far atoms' core levels, and takes out the potential of a charged defect's images, as Kumagai and Oba's point charges (Phys. Rev. B 89, 195205) in the crystal's calculated static permittivity. Bader charges are from critic2, with the smooth valence density summed in the whole density's basins, so they can differ from all-electron ones. The warm-ups start from neutral atoms' density, which in a charged cell draws a harmless warning from VASP's mixer (BRMIX).", "definitions": "A positive shift is to a higher binding energy. It's that between two peaks of one sample, with one Fermi level, in the limit of few defects. A defect that moves the Fermi level also moves all the peaks together, which isn't counted. A charged defect's own potential is counted, with no screening by free carriers or by a nearby defect of the other sign. The initial-state part is from the Kohn–Sham core level in the ground state, and the screening part is the rest, which is negative where the electrons screen the hole better than at the reference. The final state is the one that an SCF with a closed shell reached, and there are no satellites, widths or intensities. Few atoms lie beside a dilute defect, so a shift doesn't show that its peak could be seen. A small v is a vacancy.", "lab_check": "This method missed its lab check, whose mark was a mean miss of 25%. On 36 shifts of a host's atom with one or two known bonds changed, r²SCAN's mean miss was 0.63 eV, or 56% of the measured shifts' mean size (59% in HSE06 and 52% in PBEsol). Of the 34 that were measured at 0.3 eV or more, it gave 33 the right sign and 1 almost no shift, but it gave the smaller shift of Si–H in silicon the wrong sign. All are lines of O, C, Si, Ge or As, so no metal's line was checked, and none was measured at a lone defect in a bulk crystal. They are of the same bond at a surface, at an interface or in a film, where its strain, screening and charge differ. Our shift was too large in 13 of the 14 where our defect was charged (mostly O–H), and too small in 15 of the 22 where it was neutral. On 6 shifts between two forms of a guest, mostly in heavily doped or implanted samples, r²SCAN's mean miss was 2.55 eV (89%), with every sign right. Most of that miss is from two shifts in SiO₂ between forms of opposite charge, which it made about 2.5 times too large.", "known_error": "In our tests in r²SCAN, a cell about twice as large moved 35 shifts at 16 charged defects by a mean 0.02 eV (1.5% of their mean size) and at most 0.08, and 12 shifts at 6 neutral ones by a mean 0.04 eV (6%) and at most 0.15, at a deep defect in silicon. A cutoff of 600 eV with harder PAW files for the light elements moved 20 shifts by a mean 0.01 eV (0.7%). Like atoms' core levels in the perfect cells differ by up to 0.04 eV, and mostly by under 0.01, so a shift of under 0.1 eV means little. Searching 61 defects again, with three times the random moves, found a lower state at 7 of their 183 stable charges (4%).", "notes": ["Na's own line isn't given, as this defect is the reference for Na's other forms in this crystal.", "In our test on one pair of gas molecules, the frozen core of this PAW file for Mg made the Mg 2p shift 13% larger than all-electron ΔSCF's in PySCF."], "lines": [{"line": "O 1s", "atom": "O3", "which": "the O whose bonds the defect changes most, or one of several such, which is on or near a site of its own, 2.2 Å from the nearest part of the defect", "neighbours_in_r²SCAN": "5 Mg at 2.00 to 2.09 Å and 1 Na at 2.22 Å", "Bader_charge_in_r²SCAN_e": -1.66, "against": "the line of O in the perfect crystal", "shift_eV": {"r²SCAN": -0.81, "HSE06": -0.81, "PBEsol": -0.79}, "agreement_between_methods": "The three methods agree on the sign. They span 0.02 eV, or 2% of their mean size.", "parts_in_r²SCAN_eV": {"initial_state": -0.87, "screening": 0.06}, "alignment_and_images_included_in_r²SCAN_eV": -0.36, "reference_sites_in_r²SCAN": [{"neighbours": "6 Mg at 2.10 Å", "Bader_charge_e": -1.67}]}, {"line": "Mg 2p", "atom": "Mg18", "which": "of the Mg at and around the defect, the one with the largest initial-state shift, which is on or near a site of its own, 4.2 Å from the nearest part of the defect", "neighbours_in_r²SCAN": "6 O at 2.00 to 2.11 Å", "Bader_charge_in_r²SCAN_e": 1.67, "against": "the line of Mg in the perfect crystal", "shift_eV": {"r²SCAN": -0.54, "HSE06": -0.54, "PBEsol": -0.53}, "agreement_between_methods": "The three methods agree on the sign. They span 0.01 eV, or 2% of their mean size.", "parts_in_r²SCAN_eV": {"initial_state": -0.53, "screening": -0.01}, "alignment_and_images_included_in_r²SCAN_eV": -0.34, "reference_sites_in_r²SCAN": [{"neighbours": "6 O at 2.10 Å", "Bader_charge_e": 1.67}]}], "structure_in_r²SCAN": {"shape": "One Na lies on a 6-fold site of Mg, with 6 O at 2.22 Å.", "largest_force_eV_per_Å": 0.02, "triplet_above_the_closed_shell_at_this_structure_and_k_point_eV": 6.15, "nearest_and_most_shifted_atoms": {"columns": "atom, x, y and z (Å from the defect's middle), Bader charge (e), and initial-state shift (eV; Mg 2p and O 1s) from its own site in the perfect crystal, or for one of the defect's own atoms from its reference", "rows": ["Na1 0.000 0.000 0.000 +0.82 –", "O2 0.001 0.000 -2.216 -1.66 -0.87", "O3 -0.001 -2.216 0.001 -1.66 -0.87", "O4 -0.002 0.000 2.217 -1.66 -0.87", "O5 -0.001 2.217 0.000 -1.66 -0.87", "O6 2.217 0.001 0.000 -1.66 -0.87", "O7 -2.217 0.000 -0.001 -1.66 -0.87", "Mg8 2.082 0.000 2.085 +1.67 -0.38", "Mg9 2.084 0.000 -2.083 +1.67 -0.39", "Mg10 2.084 -2.084 0.001 +1.67 -0.38", "Mg11 2.083 2.085 0.001 +1.67 -0.39", "Mg12 -0.001 -2.084 -2.084 +1.67 -0.39", "Mg13 -0.001 2.084 -2.084 +1.67 -0.39", "Mg14 -0.001 -2.084 2.084 +1.67 -0.39", "Mg15 -2.084 0.000 -2.084 +1.67 -0.39", "Mg16 -0.002 2.084 2.084 +1.67 -0.39", "Mg17 0.001 0.000 -4.216 +1.67 -0.53", "Mg18 4.217 0.000 0.002 +1.67 -0.53"]}, "primitive_cell_Å": ["2.1019 -2.1019 0.0000", "-2.1019 0.0000 -2.1019", "2.1019 2.1019 0.0000"], "supercell_matrix": [[1, 4, 5], [-1, -2, 3], [3, -2, -1]], "nearest_image_Å": 12.6}, "run_times": ["r²SCAN relaxation in VASP, with core levels and a triplet's single point (160 atoms): 269 s on 16 vCPUs (AMD EPYC).", "r²SCAN relaxation of the perfect cell in VASP, with core levels (160 atoms): 172 s on 16 vCPUs (AMD EPYC).", "r²SCAN single point in VASP, and its Bader charges in critic2, 2 runs (160 atoms): 252 to 406 s each on 16 vCPUs (Intel Xeon).", "r²SCAN single points without a core hole and with each, in VASP, from a semilocal warm-up, 3 runs (160 atoms): 284 to 446 s each on 16 vCPUs (AMD EPYC).", "HSE06 single point without a core hole, in VASP, from a semilocal warm-up, 2 runs (160 atoms): 680 to 738 s each on 16 vCPUs (AMD EPYC).", "HSE06 single point with a core hole, in VASP, from a semilocal warm-up, 4 runs (160 atoms): 479 to 887 s each on 16 vCPUs (AMD EPYC, Intel Xeon).", "PBEsol single points without a core hole and with each, in VASP, from a semilocal warm-up, 3 runs (160 atoms): 120 to 184 s each on 16 vCPUs (AMD EPYC, Intel Xeon).", "PBEsol single point without a core hole, in VASP, from a semilocal warm-up (160 atoms): 72 s on 16 vCPUs (AMD EPYC)."]}